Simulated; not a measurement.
{"formula": "HoGa", "space_group": "Cmcm", "property": "relaxed structure and formation energy", "method": {"name": "r²SCAN", "program": "our DFT code", "known_error": "On compounds of trivalent lanthanides with 4f in the core in our tests, it missed measured volumes by 1.5% and five formation enthalpies by 0.1 eV per atom on average. Its competing phases and elements may have used one too. Put on one zero, their energies agreed within 0.13 meV per atom in nine of ten, but about one magnetic run in fifty ended in another state."}, "notes": ["A learned potential took the relaxation's first steps, and DFT finished it. No distortion of lower symmetry was looked for, except any that an order of spins or orbitals brings, so the crystal may be unstable against one.", "The hull is built from a list of measured and predicted phases of these elements, in the same method. Most of those were relaxed by a learned potential and then loosely by DFT, which in a few left the potential's cell as it was.", "The states at the Fermi level are averaged over about 0.1 eV.", "Ho is calculated as trivalent, with its 4f electrons held in the core, so their moment and levels are left out. Its PAW file is pslibrary's, regenerated with an added f projector that was set by agreement with VASP."], "caution": "Some of these results are doubtful; see the notes after them.", "values": {"formation_energy_eV_per_atom": -0.739, "energy_above_hull_meV_per_atom": 0, "band_gap_eV": 0.0, "states_at_fermi_level_per_eV_per_atom": 0.54, "unenhanced_sommerfeld_coefficient_mJ_per_K2_per_mol_of_atoms": 1.28, "density_g_per_cm3": 8.38, "volume_Å3_per_atom": 23.26, "magnetic_order_without_4f_moments": "ferromagnetic", "kind_of_order_is_decided_in_this_method": true, "net_moment_without_4f_moments_μB_per_formula_unit": 0.23, "dimensions_of_bonding": 3, "is_polar": false, "nearest_neighbours_Å": {"Ga–Ga": 2.58, "Ho–Ga": 3.02}, "neighbours": {"Ho": "7 Ga (4 at 3.02, 1 at 3.07 and 2 at 3.15 Å) and 6 Ho (2 at 3.61 and 4 at 3.79 Å)", "Ga": "2 Ga at 2.58 Å (103° apart) and 7 Ho (4 at 3.02, 1 at 3.07 and 2 at 3.15 Å)"}, "lowest_mixture_of_other_formulas": [{"formula": "Ho3Ga4", "space_group": "Immm", "share_of_atoms": 0.583, "formation_energy_eV_per_atom": -0.738, "structure_is_from": "Alexandria"}, {"formula": "Ho3Ga2", "space_group": "I4/mcm", "share_of_atoms": 0.417, "formation_energy_eV_per_atom": -0.639, "structure_is_from": "the Materials Project"}], "energy_above_that_mixture_meV_per_atom": -43}, "structure": {"cell": {"a": 4.289, "b": 10.753, "c": 4.034}, "sites": [["Ho", "4c", 0, 0.139, 0.25], ["Ga", "4c", 0, 0.4249, 0.25]], "relaxed_in": "r²SCAN", "before_relaxation": {"source": "a calculated one from the Materials Project", "space_group": "Cmcm", "cell": {"a": 4.301, "b": 10.744, "c": 4.025}, "sites": [["Ho", "4c", 0, 0.1388, 0.25], ["Ga", "4c", 0, 0.4245, 0.25]]}}, "measured": ["The measured magnetic order is ferromagnetic, at 3 K, by neutron diffraction, on a powder (Susilo et al., Journal of Physics: Conference Series, 2012). The calculation holds the 4f electrons of Ho in the core, and so leaves out their moments.", "The measured Curie temperature is 66 ± 3 K (quoted by Susilo et al., Journal of Physics: Conference Series, 2012). The calculation holds the 4f electrons of Ho in the core, and so leaves out their moments.", "A real order can be non-collinear, or repeat over a longer distance than any of the few arrangements that are calculated."], "notes_on_the_results": {"notes": ["Its only moments lie outside the 4f shells of Ho. The real crystal's order would be set by the 4f moments, which are left out.", "The formation energy is relative to hcp Ho (with weak ferromagnetic 5d moments in r²SCAN; another order or stacking of that metal may lie slightly lower) and α-Ga.", "Learned potentials relaxed some other structures of this formula and put them higher, and DFT didn't calculate them. The nearest are in space groups Pbcm and Pm-3m, and are estimated to lie about 110 and 110 meV per atom higher.", "The relaxed crystal is itself among the listed phases, one from the Materials Project, and the Materials Project or the COD lists a sample in its space group.", "Formation energies here have false steps from one lanthanide to the next. The energy above the hull mostly cancels these steps. These calculations overstate the lanthanides' contraction. In our r²SCAN tests against measured cells, insulators' volumes were typically 2% too large with Pr or Nd and 1 to 2% too small with Dy to Tm, against 0.5% too large with Y, La or Lu.", "DFT often gives a metal weak moments, outside its 4f shells, that the real one lacks, so this one's may not be real."]}, "run_times": {"relaxation_and_ground_state": ["The learned potential PET-OMat, first guess at the structure, which DFT may not use (4 atoms): 8 s on 4 vCPUs (AMD EPYC).", "Our DFT code, r²SCAN single point, 9 runs: from 7 s (4 atoms, 320 k-points, spin-polarised, light settings) to 27 s (8 atoms, 160 k-points, spin-polarised, light settings) on 4 vCPUs (AMD EPYC), summing to 2.0 min.", "Our DFT code, r²SCAN single point, 2 runs (8 atoms, spin-polarised, light settings): 9 s (256 k-points) and 9 s (192 k-points) on 16 vCPUs (AMD EPYC).", "Our DFT code, r²SCAN relaxation, 3 runs (4 atoms): from 10 s (400 k-points, spin-polarised, 4 steps) to 34 s (2,304 k-points, spin-polarised, 5 steps) on 16 vCPUs (AMD EPYC), summing to 75 s.", "Our DFT code, r²SCAN relaxation (4 atoms, 400 k-points, 4 steps): 9 s on 4 vCPUs (AMD EPYC).", "Our DFT code, r²SCAN single point with band energies (4 atoms, 2,304 k-points, bands at 382 k-points, spin-polarised): 23 s on 16 vCPUs (AMD EPYC).", "Together these used 40 vCPU-minutes."]}}